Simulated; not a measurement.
{"formula": "CsLiSnSe2", "space_group": "C2/m", "property": "effective masses", "method": {"name": "r²SCAN+rVV10 without spin–orbit coupling or phonons, as the bare bands' conductivity masses, averaged over each edge's carriers at 300 K", "program": "The DFT code and BoltzTraP2 26.3.1", "known_error": "In our tests against HSE06 with spin–orbit coupling, r²SCAN's mean masses were 8% off for the electrons of 12 semiconductors and 13% off for the holes of nine, which were mostly too light."}, "notes": ["A carrier's mass is the harmonic mean over directions.", "The distance to the next band is the least at one k-point, among the states within 0.1 eV of the edge.", "Spin–orbit coupling on its heavy atoms can change the masses markedly.", "Coordinates of k are in the reciprocal axes of the conventional cell.", "The remaining notes are on the crystal's structure and ground state.", "The gap in r²SCAN+rVV10 is typically 20 to 30% too narrow, by our tests."], "values": {"electron_mass_mₑ": 0.34, "electron_masses_by_direction_mₑ": {"along b": 0.18, "along [10−1]": 0.45, "at 28° from [101]": 0.96}, "electron_density_of_states_mass_mₑ": 0.4, "effective_density_of_conduction_states_at_300_K_per_cm3": 6.3e+18, "conduction_bottom_at": "zone-boundary point k = (1, 0, 0)", "distance_to_the_next_conduction_band_eV": 0.61, "hole_mass_mₑ": 1.5, "hole_masses_by_direction_mₑ": {"at 5° from a": 0.66, "along b": 3.0, "at 5° from the normal to the ab plane": 8.6}, "hole_density_of_states_mass_mₑ": 2.5, "effective_density_of_valence_states_at_300_K_per_cm3": 1e+20, "valence_top_at": "zone-boundary point k = (1, 0, 0)", "distance_to_the_next_valence_band_eV": 0.32}, "structure": {"cell": {"a": 15.865, "b": 4.239, "c": 9.85, "beta": 93.32}, "sites": [["Cs", "4i", 0.1465, 0, 0.3062], ["Li", "4i", 0.2015, 0, 0.9297], ["Sn", "4i", 0.4307, 0, 0.234], ["Se", "4i", 0.163, 0, 0.6727], ["Se", "4i", 0.3629, 0, 0.9858]], "relaxed_in": "r²SCAN+rVV10", "starting_structure": "a calculated one from the Alexandria database"}, "ground_state": {"method": "r²SCAN+rVV10", "program": "dft", "energy_above_hull_meV_per_atom": 73, "magnetic_order": "none"}, "run_times": {"this_property": ["r²SCAN+rVV10 single point with band energies, 5 runs (10 atoms, 36 k-points): from 13 s (bands at 58 k-points) to 26 s (bands at 320 k-points) on 16 vCPUs (Intel Xeon), summing to 89 s.", "BoltzTraP2, band interpolation and Boltzmann transport (10 atoms, 3 bands, 505 irreducible k-points): 4 s on 4 vCPUs (AMD EPYC).", "Together these used 24 vCPU-minutes."]}}